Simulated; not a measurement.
{"formula": "CdTeO3", "space_group": "Pnma", "property": "the band gap in LAK, TASK, mTASK or HLE17, semilocal stand-ins for a hybrid", "method": {"name": "a meta-GGA made for gaps, starting from the crystal as relaxed in r²SCAN", "program": "VASP 6.6.1", "settings": {"functional": "mTASK"}, "run_in": "mTASK", "in_general": "Each meta-GGA is self-consistent on the ground state's structure and magnetic order, without spin–orbit coupling. Against measured gaps, our mean signed errors for s–p semiconductors and for insulators over 4.5 eV were: TASK +0.1 and −0.5 eV, mTASK +0.4 and +0.5, LAK −0.2 and −2.4, HLE17 −0.3 and −1.7, and r²SCAN −0.6 and −2.5. All were low for oxides with empty d shells, and TASK averaged −0.7 in oxides and fluorides. VASP gives the levels, and our own scripts find the band edges. Any check in GPAW calls Libxc through a wrapper of our own for LAK and HLE17, and makes some of its PAW files afresh."}, "structure": {"cell": {"a": 7.493, "b": 14.566, "c": 11.082}, "sites": [["Cd", "8d", 0.0346, 0.0008, 0.2331], ["Cd", "8d", 0.216, 0.1327, 0.9781], ["Te", "4c", 0.1935, 0.25, 0.2311], ["Te", "4c", 0.4218, 0.25, 0.7304], ["Te", "8d", 0.1947, 0.085, 0.5008], ["O", "4c", 0.1543, 0.25, 0.8522], ["O", "4c", 0.3479, 0.25, 0.0971], ["O", "8d", 0.0195, 0.6501, 0.3327], ["O", "8d", 0.0569, 0.1519, 0.1712], ["O", "8d", 0.083, 0.5965, 0.0772], ["O", "8d", 0.1358, 0.5207, 0.5915], ["O", "8d", 0.2338, 0.5085, 0.8685]], "relaxed_in": "r²SCAN", "starting_structure": "a measured one from the Crystallography Open Database"}, "values": {"band_gap_in_mTASK_in_eV": 4.04, "excess_of_the_least_direct_gap_over_the_band_gap_in_mTASK_in_eV": 0.06}, "notes_on_the_results": {"notes": ["Band gap in mTASK, by VASP, on the structure that r²SCAN gave: 4.04 eV, indirect, from Γ to the zone-boundary point k = (0, 0.5, 0.5). The least direct gap is 4.10 eV, at the zone-boundary point k = (0, 0.5, 0.5). Here k is in the reciprocal axes of the conventional cell.", "Band gap in r²SCAN itself, by our DFT code in the ground state: 3.07 eV, indirect, from Γ to a point near k = (0.29, 0, 0)."]}, "run_times": {"this_calculation": ["VASP, mTASK ground state and band-edge search (80 atoms, 12 k-points): 2.3 h on 60 vCPUs (AMD EPYC)."]}}